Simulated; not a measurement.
{"formula": "SnN2F2", "space_group": "Cm", "property": "refractive index and optical absorption", "method": {"name": "r²SCAN+rVV10 by independent particles, moved to HSE06's gap, without excitons, local fields, phonons or spin–orbit coupling", "program": "dft", "known_error": "In our tests on 54 crystals with direct gaps over 1.2 eV, it missed the refractive index measured below the gap by 3% on average, while Abbe numbers were about a quarter too high, and absorption near the edge was often only half the measured."}, "notes": ["Local fields would lower the index and the absorption most for light polarised perpendicular to its chains.", "The onsets rest on HSE06's gap, which is too narrow in such halides, and leave out excitons, which lower a real edge and so take back part of that error. In our tests on five, that gap lay from 1.5 eV under the measured edge of absorption to 0.3 above it.", "Coordinates of k are in the reciprocal axes of the conventional cell.", "The remaining notes are on the crystal's structure and ground state.", "The gap in r²SCAN+rVV10 is typically 20 to 30% too narrow, by our tests."], "values": {"refractive_index_at_long_wavelengths": 1.63, "electronic_permittivity": 2.66, "refractive_index_at_589_nm": 1.66, "refractive_index_at_589_nm_by_polarisation": {"at 51° from a": 1.61, "along b": 1.66, "at 22° from c": 1.72}, "birefringence_at_long_wavelengths": 0.099, "birefringence_at_589_nm": 0.104, "abbe_number": 25, "onset_of_direct_absorption_at_1_per_μm_eV": 4.78, "onset_above_band_gap_eV": 0.7, "onset_of_direct_absorption_at_10_per_μm_eV": 4.86, "direct_absorption_at_589_nm_per_μm": 0, "efficiency_of_an_ideal_solar_cell_0.5_μm_thick_by_direct_absorption_percent": 0.0}, "structure": {"cell": {"a": 7.47, "b": 3.851, "c": 7.587, "beta": 118.95}, "sites": [["Sn", "2a", 0, 0, 0], ["N", "2a", 0.0167, 0, 0.5605], ["N", "2a", 0.0981, 0, 0.4734], ["F", "2a", 0.3113, 0, 0.1459], ["F", "2a", 0.5353, 0, 0.8732]], "relaxed_in": "r²SCAN+rVV10", "starting_structure": "a calculated one from the Alexandria database"}, "ground_state": {"method": "r²SCAN+rVV10", "program": "dft", "energy_above_hull_meV_per_atom": 145, "magnetic_order": "none"}, "notes_on_the_results": {"notes": ["Every transition is moved up by 0.96 eV, which makes the least direct gap 4.78 eV, as in HSE06. The band gap in HSE06 is 4.09 eV, and without phonons nothing is absorbed between the two.", "The transition across r²SCAN+rVV10's least direct gap, at the zone-boundary point k = (0.5, 0.5, −0.5), is weak: its Kane energy 2|p|²/m is 0.64 eV, as a mean over polarisations. The first transition at that point whose mean Kane energy is 1 eV or more lies 1.12 eV higher. But absorption is strong just above that gap, so the transition across the least direct gap doesn't describe the edge.", "Up to 12 eV, the mean ε₂, smoothed by 0.1 eV, has 7 peaks, of which the lowest in energy and the most prominent are 2.9 at 6.1 eV, 2.7 at 6.9 eV, 2.2 at 9.7 eV and 3.2 at 11.4 eV.", "The remaining notes are on the crystal's structure and ground state.", "The crystal's relaxation began in space group P1 with 5 atoms in the primitive cell, and ended within 0.03 Å of the higher symmetry of space group Cm."]}, "run_times": {"this_property": ["HSE06 single point with band energies (5 atoms, 75 k-points, bands at 10 k-points): 11 s on 16 vCPUs (AMD EPYC).", "r²SCAN+rVV10 single point with independent-particle optics (5 atoms, 192 k-points, 39 bands, k·p interpolation between the k-points): 30 s on 4 vCPUs (AMD EPYC).", "r²SCAN+rVV10 single point with independent-particle optics (5 atoms, 192 k-points, 1 k-point for the optics, 11 empty bands): 25 s on 4 vCPUs (AMD EPYC).", "Together these used 6.6 vCPU-minutes."]}}